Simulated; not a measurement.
{"material": "amorphous Al₀.₈Zr₀.₂O₁.₃₇N₀.₁₅ on GaN", "family": "amorphous insulators on GaN and silicon carbide", "design": {"channel": "GaN", "host": "Al", "guest": "Zr", "share": 0.2, "nitrogen": 0.1}, "what": "one periodic stack of amorphous Al₀.₈Zr₀.₂O₁.₃₇N₀.₁₅ and GaN(0001), with two interfaces", "formula": "Al40Ga120Zr10H18N128O77", "method": "Quenched from the melt with the learned potential PET-MAD, and partly relaxed in r²SCAN with the channel's inner planes held. The barriers use this stack's line-up, HSE06 edges for the channel, and dielectric-dependent PBE0 edges for the vibrating glass. The channel is two mirrored halves, whose backs are capped with hydrogen and face each other across a gap.", "check_against_measurements": {"summary": "Barriers for holes were compared with 18 photoemission values from three groups, mostly of simple oxides on GaN. A change of insulator within one group's values was 0.63 eV off, against 1.03 eV for predicting no change, but among the metal oxides alone it was hardly better than predicting no change. Barriers for electrons failed the same check (1.6 eV off, no better than no change), and oxynitrides, the interface's own dipole and the other properties are unchecked.", "properties": {"barrier for holes": {"bar": "missed, with an error in a change of 0.63 eV, where 0.5 was allowed and predicting no change gives 1.03", "least_change_taken_as_resolved": "0.65 eV"}}, "failed": {"barrier for electrons": "an error in a change of 1.63 eV, against a bar of 0.50 and 1.60 for predicting no change"}}, "caveats": ["The hybrid's gaps of these glasses can miss those of real films by about 2 eV either way. Silica's is 9.9 eV against a measured 8.9 (Afanas'ev and Stesmans, 2000), and MgO's barriers on GaN are 2.3 eV for holes and 0.1 for electrons, against a measured 1.2 and 2.8 (Supardan and colleagues, 2019)."], "caution": "Some of these results are doubtful; see the notes after them.", "against_photoemission": "This very pair wasn't compared. In the check's Al₂O₃ on GaN, the insulator's conduction edge over the channel's valence edge is 0.13 eV above the median of 3 series of measurements (whose values span 0.8 eV), and the barrier for holes is within 0.1 eV of the median of 2 series of measurements (whose values span 0.8 eV). Nitrogen moves the valence edge, and this design may miss by another amount.", "quench_ps": 13.8, "barriers_ev": {"electrons": 1.711, "holes": 1.282}, "r2scan_gap_at_one_k_point_ev": 1.523, "largest_force_left_ev_angstrom": 0.079, "structure_from_learned_potential": {"lattice_angstrom": [[9.567, 5.524, 0.0], [-9.567, 5.524, 0.0], [0.0, 0.0, 46.133]], "sites_fractional": [["Ga", 0.0022, 0.4999, 0.6098], ["Ga", 0.1618, 0.835, 0.6089], ["Ga", 0.004, 0.0058, 0.6078], ["Ga", 0.1649, 0.3327, 0.6092], ["Ga", 0.3355, 0.6721, 0.6082], ["Ga", 0.3364, 0.1734, 0.6083], ["Ga", 0.5016, 0.5025, 0.6073], ["Ga", 0.6694, 0.8307, 0.6087], ["Ga", 0.5022, 0.001, 0.6056], ["Ga", 0.6632, 0.3339, 0.6055], ["Ga", 0.8333, 0.6711, 0.608], ["Ga", 0.836, 0.1732, 0.6106], ["N", 0.1671, 0.6696, 0.5949], ["N", 0.3323, 0.0017, 0.5957], ["N", 0.1691, 0.1705, 0.5937], ["N", 0.3322, 0.5024, 0.596], ["N", 0.5033, 0.8333, 0.5937], ["N", 0.4988, 0.3366, 0.5925], ["N", 0.6671, 0.6673, 0.5931], ["N", 0.8335, 0.003, 0.5961], ["N", 0.6689, 0.169, 0.593], ["N", 0.8359, 0.5032, 0.5959], ["N", 0.999, 0.8366, 0.5937], ["N", 0.0018, 0.3359, 0.5943], ["Ga", 0.1665, 0.6669, 0.5524], ["Ga", 0.3327, 0.0003, 0.5523], ["Ga", 0.1671, 0.1674, 0.5519], ["Ga", 0.3328, 0.4998, 0.5526], ["Ga", 0.5006, 0.8327, 0.5516], ["Ga", 0.4994, 0.3335, 0.5511], ["Ga", 0.6668, 0.6669, 0.5515], ["Ga", 0.8332, 0.0007, 0.5528], ["Ga", 0.6679, 0.1669, 0.5515], ["Ga", 0.8345, 0.5009, 0.5524], ["Ga", 0.0001, 0.8339, 0.5518], ["Ga", 0.0001, 0.3334, 0.5524], ["N", 0.0, 0.5, 0.538], ["N", 0.1667, 0.8333, 0.538], ["N", 0.0, 0.0, 0.538], ["N", 0.1667, 0.3333, 0.538], ["N", 0.3333, 0.6667, 0.538], ["N", 0.3333, 0.1667, 0.538], ["N", 0.5, 0.5, 0.538], ["N", 0.6667, 0.8333, 0.538], ["N", 0.5, 0.0, 0.538], ["N", 0.6667, 0.3333, 0.538], ["N", 0.8333, 0.6667, 0.538], ["N", 0.8333, 0.1667, 0.538], ["Ga", 0.0, 0.5, 0.4956], ["Ga", 0.1667, 0.8333, 0.4956], ["Ga", 0.0, 0.0, 0.4956], ["Ga", 0.1667, 0.3333, 0.4956], ["Ga", 0.3333, 0.6667, 0.4956], ["Ga", 0.3333, 0.1667, 0.4956], ["Ga", 0.5, 0.5, 0.4956], ["Ga", 0.6667, 0.8333, 0.4956], ["Ga", 0.5, 0.0, 0.4956], ["Ga", 0.6667, 0.3333, 0.4956], ["Ga", 0.8333, 0.6667, 0.4956], ["Ga", 0.8333, 0.1667, 0.4956], ["N", 0.1667, 0.6667, 0.4817], ["N", 0.3333, 1.0, 0.4817], ["N", 0.1667, 0.1667, 0.4817], ["N", 0.3333, 0.5, 0.4817], ["N", 0.5, 0.8333, 0.4817], ["N", 0.5, 0.3333, 0.4817], ["N", 0.6667, 0.6667, 0.4817], ["N", 0.8333, 1.0, 0.4817], ["N", 0.6667, 0.1667, 0.4817], ["N", 0.8333, 0.5, 0.4817], ["N", 0.0, 0.8333, 0.4817], ["N", 1.0, 0.3333, 0.4817], ["Ga", 0.1667, 0.6667, 0.4393], ["Ga", 0.3333, 1.0, 0.4393], ["Ga", 0.1667, 0.1667, 0.4393], ["Ga", 0.3333, 0.5, 0.4393], ["Ga", 0.5, 0.8333, 0.4393], ["Ga", 0.5, 0.3333, 0.4393], ["Ga", 0.6667, 0.6667, 0.4393], ["Ga", 0.8333, 1.0, 0.4393], ["Ga", 0.6667, 0.1667, 0.4393], ["Ga", 0.8333, 0.5, 0.4393], ["Ga", 0.0, 0.8333, 0.4393], ["Ga", 1.0, 0.3333, 0.4393], ["N", 0.0, 0.5, 0.4254], ["N", 0.1667, 0.8333, 0.4254], ["N", 0.0, 0.0, 0.4254], ["N", 0.1667, 0.3333, 0.4254], ["N", 0.3333, 0.6667, 0.4254], ["N", 0.3333, 0.1667, 0.4254], ["N", 0.5, 0.5, 0.4254], ["N", 0.6667, 0.8333, 0.4254], ["N", 0.5, 0.0, 0.4254], ["N", 0.6667, 0.3333, 0.4254], ["N", 0.8333, 0.6667, 0.4254], ["N", 0.8333, 0.1667, 0.4254], ["Ga", 0.0, 0.5, 0.383], ["Ga", 0.1667, 0.8333, 0.383], ["Ga", 0.0, 0.0, 0.383], ["Ga", 0.1667, 0.3333, 0.383], ["Ga", 0.3333, 0.6667, 0.383], ["Ga", 0.3333, 0.1667, 0.383], ["Ga", 0.5, 0.5, 0.383], ["Ga", 0.6667, 0.8333, 0.383], ["Ga", 0.5, 0.0, 0.383], ["Ga", 0.6667, 0.3333, 0.383], ["Ga", 0.8333, 0.6667, 0.383], ["Ga", 0.8333, 0.1667, 0.383], ["N", 0.1667, 0.6667, 0.3691], ["N", 0.3333, 1.0, 0.3691], ["N", 0.1667, 0.1667, 0.3691], ["N", 0.3333, 0.5, 0.3691], ["N", 0.5, 0.8333, 0.3691], ["N", 0.5, 0.3333, 0.3691], ["N", 0.6667, 0.6667, 0.3691], ["N", 0.8333, 1.0, 0.3691], ["N", 0.6667, 0.1667, 0.3691], ["N", 0.8333, 0.5, 0.3691], ["N", 0.0, 0.8333, 0.3691], ["N", 1.0, 0.3333, 0.3691], ["H", 0.3333, 1.0, 0.347], ["H", 0.1667, 0.1667, 0.347], ["H", 0.3333, 0.5, 0.347], ["H", 0.5, 0.8333, 0.347], ["H", 0.6667, 0.6667, 0.347], ["H", 0.6667, 0.1667, 0.347], ["H", 0.8333, 0.5, 0.347], ["H", 0.0, 0.8333, 0.347], ["H", 1.0, 0.3333, 0.347], ["Ga", 0.9955, 0.5027, 0.0001], ["Ga", 0.1693, 0.8431, 0.9986], ["Ga", 0.0009, 0.0028, 0.0032], ["Ga", 0.1675, 0.3379, 0.0021], ["Ga", 0.3273, 0.6665, 0.9984], ["Ga", 0.3409, 0.1743, 0.0008], ["Ga", 0.5037, 0.5074, 0.0001], ["Ga", 0.6693, 0.8358, 0.0009], ["Ga", 0.4987, 0.0002, 0.9974], ["Ga", 0.6675, 0.3362, 0.0006], ["Ga", 0.8314, 0.6706, 0.0035], ["Ga", 0.8368, 0.1674, 0.9988], ["N", 0.1649, 0.673, 0.0122], ["N", 0.3349, 0.0048, 0.0134], ["N", 0.1699, 0.1704, 0.0143], ["N", 0.334, 0.5054, 0.0143], ["N", 0.4973, 0.8324, 0.0122], ["N", 0.5028, 0.3394, 0.0145], ["N", 0.6645, 0.67, 0.0161], ["N", 0.8343, 0.0014, 0.0154], ["N", 0.6669, 0.1665, 0.0121], ["N", 0.8319, 0.5009, 0.0154], ["N", 0.0049, 0.8383, 0.0149], ["N", 0.0004, 0.3385, 0.0136], ["Ga", 0.1668, 0.6678, 0.0555], ["Ga", 0.3338, 0.0004, 0.0558], ["Ga", 0.1677, 0.1673, 0.0567], ["Ga", 0.3343, 0.5015, 0.0563], ["Ga", 0.4994, 0.833, 0.0553], ["Ga", 0.5008, 0.3345, 0.0565], ["Ga", 0.6658, 0.6669, 0.0572], ["Ga", 0.833, 0.0, 0.0569], ["Ga", 0.6665, 0.1661, 0.0552], ["Ga", 0.833, 0.4994, 0.0569], ["Ga", 0.0014, 0.8339, 0.0569], ["Ga", 0.9994, 0.3336, 0.0561], ["N", 0.0, 0.5, 0.0702], ["N", 0.1667, 0.8333, 0.0702], ["N", 0.0, 0.0, 0.0702], ["N", 0.1667, 0.3333, 0.0702], ["N", 0.3333, 0.6667, 0.0702], ["N", 0.3333, 0.1667, 0.0702], ["N", 0.5, 0.5, 0.0702], ["N", 0.6667, 0.8333, 0.0702], ["N", 0.5, 0.0, 0.0702], ["N", 0.6667, 0.3333, 0.0702], ["N", 0.8333, 0.6667, 0.0702], ["N", 0.8333, 0.1667, 0.0702], ["Ga", 0.0, 0.5, 0.1126], ["Ga", 0.1667, 0.8333, 0.1126], ["Ga", 0.0, 0.0, 0.1126], ["Ga", 0.1667, 0.3333, 0.1126], ["Ga", 0.3333, 0.6667, 0.1126], ["Ga", 0.3333, 0.1667, 0.1126], ["Ga", 0.5, 0.5, 0.1126], ["Ga", 0.6667, 0.8333, 0.1126], ["Ga", 0.5, 0.0, 0.1126], ["Ga", 0.6667, 0.3333, 0.1126], ["Ga", 0.8333, 0.6667, 0.1126], ["Ga", 0.8333, 0.1667, 0.1126], ["N", 0.1667, 0.6667, 0.1265], ["N", 0.3333, 1.0, 0.1265], ["N", 0.1667, 0.1667, 0.1265], ["N", 0.3333, 0.5, 0.1265], ["N", 0.5, 0.8333, 0.1265], ["N", 0.5, 0.3333, 0.1265], ["N", 0.6667, 0.6667, 0.1265], ["N", 0.8333, 1.0, 0.1265], ["N", 0.6667, 0.1667, 0.1265], ["N", 0.8333, 0.5, 0.1265], ["N", 0.0, 0.8333, 0.1265], ["N", 1.0, 0.3333, 0.1265], ["Ga", 0.1667, 0.6667, 0.1689], ["Ga", 0.3333, 1.0, 0.1689], ["Ga", 0.1667, 0.1667, 0.1689], ["Ga", 0.3333, 0.5, 0.1689], ["Ga", 0.5, 0.8333, 0.1689], ["Ga", 0.5, 0.3333, 0.1689], ["Ga", 0.6667, 0.6667, 0.1689], ["Ga", 0.8333, 1.0, 0.1689], ["Ga", 0.6667, 0.1667, 0.1689], ["Ga", 0.8333, 0.5, 0.1689], ["Ga", 0.0, 0.8333, 0.1689], ["Ga", 1.0, 0.3333, 0.1689], ["N", 0.0, 0.5, 0.1828], ["N", 0.1667, 0.8333, 0.1828], ["N", 0.0, 0.0, 0.1828], ["N", 0.1667, 0.3333, 0.1828], ["N", 0.3333, 0.6667, 0.1828], ["N", 0.3333, 0.1667, 0.1828], ["N", 0.5, 0.5, 0.1828], ["N", 0.6667, 0.8333, 0.1828], ["N", 0.5, 0.0, 0.1828], ["N", 0.6667, 0.3333, 0.1828], ["N", 0.8333, 0.6667, 0.1828], ["N", 0.8333, 0.1667, 0.1828], ["Ga", 0.0, 0.5, 0.2252], ["Ga", 0.1667, 0.8333, 0.2252], ["Ga", 0.0, 0.0, 0.2252], ["Ga", 0.1667, 0.3333, 0.2252], ["Ga", 0.3333, 0.6667, 0.2252], ["Ga", 0.3333, 0.1667, 0.2252], ["Ga", 0.5, 0.5, 0.2252], ["Ga", 0.6667, 0.8333, 0.2252], ["Ga", 0.5, 0.0, 0.2252], ["Ga", 0.6667, 0.3333, 0.2252], ["Ga", 0.8333, 0.6667, 0.2252], ["Ga", 0.8333, 0.1667, 0.2252], ["N", 0.1667, 0.6667, 0.2391], ["N", 0.3333, 1.0, 0.2391], ["N", 0.1667, 0.1667, 0.2391], ["N", 0.3333, 0.5, 0.2391], ["N", 0.5, 0.8333, 0.2391], ["N", 0.5, 0.3333, 0.2391], ["N", 0.6667, 0.6667, 0.2391], ["N", 0.8333, 1.0, 0.2391], ["N", 0.6667, 0.1667, 0.2391], ["N", 0.8333, 0.5, 0.2391], ["N", 0.0, 0.8333, 0.2391], ["N", 1.0, 0.3333, 0.2391], ["H", 0.3333, 1.0, 0.2612], ["H", 0.1667, 0.1667, 0.2612], ["H", 0.3333, 0.5, 0.2612], ["H", 0.5, 0.8333, 0.2612], ["H", 0.6667, 0.6667, 0.2612], ["H", 0.6667, 0.1667, 0.2612], ["H", 0.8333, 0.5, 0.2612], ["H", 0.0, 0.8333, 0.2612], ["H", 1.0, 0.3333, 0.2612], ["O", 0.5361, 0.9991, 0.6451], ["O", 0.8786, 0.8492, 0.9204], ["Al", 0.7785, 0.87, 0.8936], ["Al", 0.2029, 0.3735, 0.83], ["O", 0.8332, 0.04, 0.9078], ["O", 0.5235, 0.6233, 0.6984], ["Zr", 0.9721, 0.8463, 0.6746], ["O", 0.0389, 0.5048, 0.6497], ["Al", 0.2324, 0.3161, 0.7743], ["O", 0.303, 0.1141, 0.8563], ["O", 0.2195, 0.7175, 0.752], ["Zr", 0.9989, 0.2219, 0.8925], ["O", 0.0506, 0.3834, 0.9164], ["O", 0.8876, 0.4191, 0.7109], ["O", 0.6803, 0.5851, 0.748], ["O", 0.1933, 0.3067, 0.8646], ["O", 0.4046, 0.3206, 0.7579], ["N", 0.8333, 0.2065, 0.6507], ["O", 0.8615, 0.4196, 0.8237], ["Zr", 0.0814, 0.5211, 0.7396], ["Al", 0.6703, 0.3032, 0.8263], ["O", 0.6844, 0.5216, 0.9203], ["Al", 0.8611, 0.5377, 0.7964], ["O", 0.7945, 0.8621, 0.8571], ["Al", 0.6182, 0.6975, 0.732], ["O", 0.9251, 0.2695, 0.86], ["O", 0.3794, 0.0591, 0.7305], ["Zr", 0.8094, 0.5603, 0.7171], ["O", 0.0314, 0.5599, 0.8785], ["O", 0.5259, 0.5, 0.6467], ["O", 0.6646, 0.3651, 0.9607], ["O", 0.4597, 0.9723, 0.9594], ["Al", 0.6539, 0.6399, 0.6699], ["Al", 0.3357, 0.4966, 0.9473], ["O", 0.1565, 0.1854, 0.9129], ["O", 0.0233, 0.013, 0.961], ["O", 0.2669, 0.7711, 0.9117], ["O", 0.1609, 0.5087, 0.8365], ["N", 0.1825, 0.4195, 0.7518], ["O", 0.5993, 0.9299, 0.6949], ["O", 0.6389, 0.0853, 0.7413], ["O", 0.1216, 0.807, 0.6483], ["O", 0.4046, 0.7207, 0.8683], ["O", 0.9234, 0.9852, 0.702], ["Al", 0.7735, 0.9977, 0.7099], ["Al", 0.9568, 0.6663, 0.8821], ["N", 0.1796, 0.5251, 0.6994], ["O", 0.4177, 0.0171, 0.8983], ["Al", 0.5237, 0.8462, 0.6618], ["O", 0.1655, 0.8671, 0.9555], ["O", 0.2011, 0.3337, 0.9624], ["Al", 0.3704, 0.7325, 0.7664], ["O", 0.545, 0.5488, 0.8641], ["Zr", 0.3175, 0.4644, 0.715], ["Al", 0.5123, 0.3497, 0.6651], ["Al", 0.8491, 0.9957, 0.9457], ["O", 0.7891, 0.582, 0.8679], ["Al", 0.0827, 0.0742, 0.721], ["Zr", 0.1065, 0.5756, 0.9258], ["O", 0.6131, 0.2901, 0.644], ["Al", 0.9762, 0.0895, 0.7932], ["O", 0.1701, 0.022, 0.6932], ["Al", 0.5911, 0.422, 0.7659], ["O", 0.7063, 0.882, 0.7411], ["O", 0.3497, 0.2002, 0.9597], ["O", 0.3609, 0.6695, 0.8029], ["O", 0.6083, 0.3061, 0.862], ["Al", 0.4259, 0.9807, 0.8067], ["Al", 0.9853, 0.8133, 0.9433], ["Zr", 0.1662, 0.9438, 0.8377], ["Al", 0.4521, 0.2404, 0.7268], ["O", 0.6746, 0.4788, 0.6855], ["O", 0.3424, 0.2117, 0.6478], ["Al", 0.1809, 0.1732, 0.9497], ["N", 0.506, 0.5217, 0.9588], ["O", 0.8663, 0.1446, 0.9617], ["Al", 0.2987, 0.686, 0.8356], ["Al", 0.7399, 0.2483, 0.7214], ["O", 0.1138, 0.1335, 0.7607], ["Al", 0.4982, 0.006, 0.7123], ["O", 0.8224, 0.7031, 0.6472], ["O", 0.1472, 0.2417, 0.7012], ["O", 0.8096, 0.0472, 0.7887], ["O", 0.345, 0.4193, 0.8053], ["O", 0.278, 0.9917, 0.7949], ["Zr", 0.7486, 0.6921, 0.8353], ["Al", 0.5193, 0.3666, 0.9417], ["Zr", 0.1789, 0.6818, 0.6726], ["O", 0.3535, 0.7179, 0.6487], ["Al", 0.6205, 0.4572, 0.8831], ["O", 0.6214, 0.6687, 0.8047], ["N", 0.4544, 0.309, 0.9036], ["Al", 0.1846, 0.1706, 0.6666], ["O", 0.3307, 0.8617, 0.6983], ["O", 0.6002, 0.1743, 0.6941], ["N", 0.31, 0.8588, 0.8398], ["O", 0.64, 0.7927, 0.649], ["O", 0.915, 0.5353, 0.7613], ["O", 0.636, 0.3323, 0.7389], ["Al", 0.4481, 0.1734, 0.8794], ["Al", 0.3325, 0.9246, 0.9344], ["Al", 0.3572, 0.8541, 0.8788], ["O", 0.6165, 0.7383, 0.909], ["O", 0.272, 0.6089, 0.9583], ["O", 0.0392, 0.0194, 0.6474], ["O", 0.7044, 0.8427, 0.9614], ["N", 0.452, 0.6317, 0.7527], ["O", 0.9103, 0.6938, 0.8143], ["Al", 0.4565, 0.5893, 0.7913], ["O", 0.9638, 0.5069, 0.96], ["Al", 0.1453, 0.9917, 0.7751], ["O", 0.4128, 0.3195, 0.6987], ["Al", 0.3018, 0.3198, 0.8935], ["Zr", 0.0023, 0.3219, 0.6769], ["Al", 0.6663, 0.9818, 0.7668], ["Al", 0.6784, 0.6801, 0.9425], ["Al", 0.4764, 0.6291, 0.8862], ["O", 0.0579, 0.8366, 0.871], ["O", 0.4891, 0.9052, 0.7801], ["O", 0.9685, 0.6609, 0.9207], ["O", 0.0936, 0.2555, 0.8046], ["Al", 0.2133, 0.9085, 0.7163], ["O", 0.1438, 0.3016, 0.6492], ["O", 0.3437, 0.4929, 0.9084], ["Al", 0.9868, 0.4403, 0.8496], ["O", 0.6667, 0.4265, 0.7997], ["O", 0.5715, 0.1329, 0.8165], ["O", 0.8588, 0.1836, 0.7108], ["Al", 0.6572, 0.17, 0.6584], ["O", 0.7894, 0.7281, 0.7005], ["O", 0.0411, 0.7245, 0.7015], ["N", 0.8315, 0.6819, 0.964], ["O", 0.0948, 0.9181, 0.7416], ["Al", 0.8166, 0.5272, 0.9461], ["O", 0.0423, 0.9814, 0.8063]]}, "structure_after_r2scan": {"lattice_angstrom": [[9.567, 5.524, 0.0], [-9.567, 5.524, 0.0], [0.0, 0.0, 46.133]], "sites_fractional": [["Ga", 0.002, 0.4971, 0.6097], ["Ga", 0.1608, 0.8316, 0.6089], ["Ga", 0.0032, 0.0026, 0.6077], ["Ga", 0.164, 0.3299, 0.609], ["Ga", 0.3346, 0.6697, 0.6082], ["Ga", 0.3356, 0.1709, 0.6082], ["Ga", 0.5013, 0.4998, 0.6073], ["Ga", 0.668, 0.8279, 0.6086], ["Ga", 0.5015, 0.9984, 0.6055], ["Ga", 0.6624, 0.3311, 0.6057], ["Ga", 0.8325, 0.6688, 0.6079], ["Ga", 0.8354, 0.1708, 0.6103], ["N", 0.1666, 0.667, 0.5949], ["N", 0.3315, 0.9993, 0.5957], ["N", 0.1685, 0.168, 0.5936], ["N", 0.3318, 0.5002, 0.596], ["N", 0.5023, 0.831, 0.5936], ["N", 0.4983, 0.3341, 0.5925], ["N", 0.6663, 0.6649, 0.5931], ["N", 0.833, 0.0002, 0.596], ["N", 0.668, 0.1665, 0.593], ["N", 0.8352, 0.5005, 0.596], ["N", 0.9985, 0.834, 0.5936], ["N", 0.0015, 0.3337, 0.5941], ["Ga", 0.1665, 0.6666, 0.5525], ["Ga", 0.3325, 0.0, 0.5525], ["Ga", 0.167, 0.1672, 0.5519], ["Ga", 0.3326, 0.4997, 0.5527], ["Ga", 0.5006, 0.8325, 0.5516], ["Ga", 0.4994, 0.3333, 0.5512], ["Ga", 0.6667, 0.6667, 0.5515], ["Ga", 0.8331, 0.0004, 0.5529], ["Ga", 0.6678, 0.1668, 0.5515], ["Ga", 0.8344, 0.5006, 0.5526], ["Ga", 0.9999, 0.8337, 0.5518], ["Ga", 0.0001, 0.3332, 0.5523], ["N", 0.0, 0.5, 0.538], ["N", 0.1667, 0.8333, 0.538], ["N", 0.0, 0.0, 0.538], ["N", 0.1667, 0.3333, 0.538], ["N", 0.3333, 0.6667, 0.538], ["N", 0.3333, 0.1667, 0.538], ["N", 0.5, 0.5, 0.538], ["N", 0.6667, 0.8333, 0.538], ["N", 0.5, 0.0, 0.538], ["N", 0.6667, 0.3333, 0.538], ["N", 0.8333, 0.6667, 0.538], ["N", 0.8333, 0.1667, 0.538], ["Ga", 0.0, 0.5, 0.4956], ["Ga", 0.1667, 0.8333, 0.4956], ["Ga", 0.0, 0.0, 0.4956], ["Ga", 0.1667, 0.3333, 0.4956], ["Ga", 0.3333, 0.6667, 0.4956], ["Ga", 0.3333, 0.1667, 0.4956], ["Ga", 0.5, 0.5, 0.4956], ["Ga", 0.6667, 0.8333, 0.4956], ["Ga", 0.5, 0.0, 0.4956], ["Ga", 0.6667, 0.3333, 0.4956], ["Ga", 0.8333, 0.6667, 0.4956], ["Ga", 0.8333, 0.1667, 0.4956], ["N", 0.1667, 0.6667, 0.4817], ["N", 0.3333, 1.0, 0.4817], ["N", 0.1667, 0.1667, 0.4817], ["N", 0.3333, 0.5, 0.4817], ["N", 0.5, 0.8333, 0.4817], ["N", 0.5, 0.3333, 0.4817], ["N", 0.6667, 0.6667, 0.4817], ["N", 0.8333, 1.0, 0.4817], ["N", 0.6667, 0.1667, 0.4817], ["N", 0.8333, 0.5, 0.4817], ["N", 0.0, 0.8333, 0.4817], ["N", 1.0, 0.3333, 0.4817], ["Ga", 0.1667, 0.6667, 0.4393], ["Ga", 0.3333, 1.0, 0.4393], ["Ga", 0.1667, 0.1667, 0.4393], ["Ga", 0.3333, 0.5, 0.4393], ["Ga", 0.5, 0.8333, 0.4393], ["Ga", 0.5, 0.3333, 0.4393], ["Ga", 0.6667, 0.6667, 0.4393], ["Ga", 0.8333, 1.0, 0.4393], ["Ga", 0.6667, 0.1667, 0.4393], ["Ga", 0.8333, 0.5, 0.4393], ["Ga", 0.0, 0.8333, 0.4393], ["Ga", 1.0, 0.3333, 0.4393], ["N", 0.0, 0.5, 0.4254], ["N", 0.1667, 0.8333, 0.4254], ["N", 0.0, 0.0, 0.4254], ["N", 0.1667, 0.3333, 0.4254], ["N", 0.3333, 0.6667, 0.4254], ["N", 0.3333, 0.1667, 0.4254], ["N", 0.5, 0.5, 0.4254], ["N", 0.6667, 0.8333, 0.4254], ["N", 0.5, 0.0, 0.4254], ["N", 0.6667, 0.3333, 0.4254], ["N", 0.8333, 0.6667, 0.4254], ["N", 0.8333, 0.1667, 0.4254], ["Ga", 0.0, 0.5, 0.383], ["Ga", 0.1667, 0.8333, 0.383], ["Ga", 0.0, 0.0, 0.383], ["Ga", 0.1667, 0.3333, 0.383], ["Ga", 0.3333, 0.6667, 0.383], ["Ga", 0.3333, 0.1667, 0.383], ["Ga", 0.5, 0.5, 0.383], ["Ga", 0.6667, 0.8333, 0.383], ["Ga", 0.5, 0.0, 0.383], ["Ga", 0.6667, 0.3333, 0.383], ["Ga", 0.8333, 0.6667, 0.383], ["Ga", 0.8333, 0.1667, 0.383], ["N", 0.1667, 0.6667, 0.3691], ["N", 0.3333, 1.0, 0.3691], ["N", 0.1667, 0.1667, 0.3691], ["N", 0.3333, 0.5, 0.3691], ["N", 0.5, 0.8333, 0.3691], ["N", 0.5, 0.3333, 0.3691], ["N", 0.6667, 0.6667, 0.3691], ["N", 0.8333, 1.0, 0.3691], ["N", 0.6667, 0.1667, 0.3691], ["N", 0.8333, 0.5, 0.3691], ["N", 0.0, 0.8333, 0.3691], ["N", 1.0, 0.3333, 0.3691], ["H", 0.3333, 1.0, 0.347], ["H", 0.1667, 0.1667, 0.347], ["H", 0.3333, 0.5, 0.347], ["H", 0.5, 0.8333, 0.347], ["H", 0.6667, 0.6667, 0.347], ["H", 0.6667, 0.1667, 0.347], ["H", 0.8333, 0.5, 0.347], ["H", 0.0, 0.8333, 0.347], ["H", 1.0, 0.3333, 0.347], ["Ga", 0.9948, 0.4992, 0.9998], ["Ga", 0.169, 0.8407, 0.9983], ["Ga", 0.0002, 0.0004, 0.003], ["Ga", 0.1676, 0.3351, 0.0019], ["Ga", 0.3268, 0.6634, 0.9981], ["Ga", 0.3405, 0.1717, 0.0008], ["Ga", 0.5036, 0.5043, 0.9999], ["Ga", 0.6689, 0.8329, 0.0006], ["Ga", 0.4975, 0.9965, 0.9972], ["Ga", 0.6663, 0.3326, 0.0007], ["Ga", 0.8313, 0.6675, 0.003], ["Ga", 0.8356, 0.1645, 0.9984], ["N", 0.1643, 0.6703, 0.0119], ["N", 0.3344, 0.0021, 0.0133], ["N", 0.1695, 0.1679, 0.0143], ["N", 0.334, 0.503, 0.0141], ["N", 0.4972, 0.8294, 0.012], ["N", 0.5023, 0.3368, 0.0146], ["N", 0.6647, 0.6676, 0.0158], ["N", 0.8338, 0.9991, 0.0153], ["N", 0.6659, 0.1632, 0.0121], ["N", 0.8317, 0.4979, 0.0152], ["N", 0.0045, 0.8359, 0.0146], ["N", 0.0002, 0.3354, 0.0133], ["Ga", 0.1666, 0.6675, 0.0554], ["Ga", 0.3336, 0.0, 0.0558], ["Ga", 0.1676, 0.167, 0.0567], ["Ga", 0.3342, 0.5013, 0.0562], ["Ga", 0.4994, 0.8326, 0.0552], ["Ga", 0.5006, 0.3344, 0.0565], ["Ga", 0.6659, 0.6668, 0.057], ["Ga", 0.8328, 0.9998, 0.0568], ["Ga", 0.6663, 0.1656, 0.0552], ["Ga", 0.833, 0.4993, 0.0568], ["Ga", 0.0013, 0.8337, 0.0567], ["Ga", 0.9994, 0.3334, 0.056], ["N", 0.0, 0.5, 0.0702], ["N", 0.1667, 0.8333, 0.0702], ["N", 0.0, 0.0, 0.0702], ["N", 0.1667, 0.3333, 0.0702], ["N", 0.3333, 0.6667, 0.0702], ["N", 0.3333, 0.1667, 0.0702], ["N", 0.5, 0.5, 0.0702], ["N", 0.6667, 0.8333, 0.0702], ["N", 0.5, 0.0, 0.0702], ["N", 0.6667, 0.3333, 0.0702], ["N", 0.8333, 0.6667, 0.0702], ["N", 0.8333, 0.1667, 0.0702], ["Ga", 0.0, 0.5, 0.1126], ["Ga", 0.1667, 0.8333, 0.1126], ["Ga", 0.0, 0.0, 0.1126], ["Ga", 0.1667, 0.3333, 0.1126], ["Ga", 0.3333, 0.6667, 0.1126], ["Ga", 0.3333, 0.1667, 0.1126], ["Ga", 0.5, 0.5, 0.1126], ["Ga", 0.6667, 0.8333, 0.1126], ["Ga", 0.5, 0.0, 0.1126], ["Ga", 0.6667, 0.3333, 0.1126], ["Ga", 0.8333, 0.6667, 0.1126], ["Ga", 0.8333, 0.1667, 0.1126], ["N", 0.1667, 0.6667, 0.1265], ["N", 0.3333, 1.0, 0.1265], ["N", 0.1667, 0.1667, 0.1265], ["N", 0.3333, 0.5, 0.1265], ["N", 0.5, 0.8333, 0.1265], ["N", 0.5, 0.3333, 0.1265], ["N", 0.6667, 0.6667, 0.1265], ["N", 0.8333, 1.0, 0.1265], ["N", 0.6667, 0.1667, 0.1265], ["N", 0.8333, 0.5, 0.1265], ["N", 0.0, 0.8333, 0.1265], ["N", 1.0, 0.3333, 0.1265], ["Ga", 0.1667, 0.6667, 0.1689], ["Ga", 0.3333, 1.0, 0.1689], ["Ga", 0.1667, 0.1667, 0.1689], ["Ga", 0.3333, 0.5, 0.1689], ["Ga", 0.5, 0.8333, 0.1689], ["Ga", 0.5, 0.3333, 0.1689], ["Ga", 0.6667, 0.6667, 0.1689], ["Ga", 0.8333, 1.0, 0.1689], ["Ga", 0.6667, 0.1667, 0.1689], ["Ga", 0.8333, 0.5, 0.1689], ["Ga", 0.0, 0.8333, 0.1689], ["Ga", 1.0, 0.3333, 0.1689], ["N", 0.0, 0.5, 0.1828], ["N", 0.1667, 0.8333, 0.1828], ["N", 0.0, 0.0, 0.1828], ["N", 0.1667, 0.3333, 0.1828], ["N", 0.3333, 0.6667, 0.1828], ["N", 0.3333, 0.1667, 0.1828], ["N", 0.5, 0.5, 0.1828], ["N", 0.6667, 0.8333, 0.1828], ["N", 0.5, 0.0, 0.1828], ["N", 0.6667, 0.3333, 0.1828], ["N", 0.8333, 0.6667, 0.1828], ["N", 0.8333, 0.1667, 0.1828], ["Ga", 0.0, 0.5, 0.2252], ["Ga", 0.1667, 0.8333, 0.2252], ["Ga", 0.0, 0.0, 0.2252], ["Ga", 0.1667, 0.3333, 0.2252], ["Ga", 0.3333, 0.6667, 0.2252], ["Ga", 0.3333, 0.1667, 0.2252], ["Ga", 0.5, 0.5, 0.2252], ["Ga", 0.6667, 0.8333, 0.2252], ["Ga", 0.5, 0.0, 0.2252], ["Ga", 0.6667, 0.3333, 0.2252], ["Ga", 0.8333, 0.6667, 0.2252], ["Ga", 0.8333, 0.1667, 0.2252], ["N", 0.1667, 0.6667, 0.2391], ["N", 0.3333, 1.0, 0.2391], ["N", 0.1667, 0.1667, 0.2391], ["N", 0.3333, 0.5, 0.2391], ["N", 0.5, 0.8333, 0.2391], ["N", 0.5, 0.3333, 0.2391], ["N", 0.6667, 0.6667, 0.2391], ["N", 0.8333, 1.0, 0.2391], ["N", 0.6667, 0.1667, 0.2391], ["N", 0.8333, 0.5, 0.2391], ["N", 0.0, 0.8333, 0.2391], ["N", 1.0, 0.3333, 0.2391], ["H", 0.3333, 1.0, 0.2612], ["H", 0.1667, 0.1667, 0.2612], ["H", 0.3333, 0.5, 0.2612], ["H", 0.5, 0.8333, 0.2612], ["H", 0.6667, 0.6667, 0.2612], ["H", 0.6667, 0.1667, 0.2612], ["H", 0.8333, 0.5, 0.2612], ["H", 0.0, 0.8333, 0.2612], ["H", 1.0, 0.3333, 0.2612], ["O", 0.5353, 0.9941, 0.6449], ["O", 0.8817, 0.8412, 0.9199], ["Al", 0.7806, 0.8619, 0.8935], ["Al", 0.203, 0.3649, 0.8299], ["O", 0.8334, 0.031, 0.9078], ["O", 0.5221, 0.6181, 0.6981], ["Zr", 0.9697, 0.8404, 0.6747], ["O", 0.0392, 0.4996, 0.6495], ["Al", 0.2315, 0.3074, 0.7744], ["O", 0.3003, 0.1047, 0.8558], ["O", 0.2153, 0.7033, 0.7526], ["Zr", 0.9994, 0.2127, 0.8924], ["O", 0.053, 0.3754, 0.9162], ["O", 0.884, 0.412, 0.7102], ["O", 0.6789, 0.5778, 0.7477], ["O", 0.1941, 0.2997, 0.8645], ["O", 0.4041, 0.3136, 0.7582], ["N", 0.832, 0.2021, 0.6503], ["O", 0.8588, 0.4067, 0.8234], ["Zr", 0.0776, 0.5088, 0.7402], ["Al", 0.6669, 0.2931, 0.8259], ["O", 0.6837, 0.5102, 0.92], ["Al", 0.8606, 0.5277, 0.7967], ["O", 0.7945, 0.8522, 0.857], ["Al", 0.6177, 0.6905, 0.7317], ["O", 0.9244, 0.2577, 0.8598], ["O", 0.3779, 0.0538, 0.7302], ["Zr", 0.8079, 0.5539, 0.7169], ["O", 0.0298, 0.548, 0.8781], ["O", 0.5262, 0.4944, 0.6465], ["O", 0.6622, 0.3561, 0.9607], ["O", 0.4564, 0.9627, 0.9593], ["Al", 0.6521, 0.6347, 0.6698], ["Al", 0.336, 0.4911, 0.9471], ["O", 0.1571, 0.1781, 0.9129], ["O", 0.0212, 0.0117, 0.9612], ["O", 0.2647, 0.7616, 0.9113], ["O", 0.1583, 0.4985, 0.8355], ["N", 0.1799, 0.4091, 0.7516], ["O", 0.5976, 0.9243, 0.6948], ["O", 0.6379, 0.0793, 0.7412], ["O", 0.1191, 0.8001, 0.6481], ["O", 0.4029, 0.7113, 0.8682], ["O", 0.9206, 0.9783, 0.702], ["Al", 0.7715, 0.9914, 0.7101], ["Al", 0.9558, 0.6549, 0.8815], ["N", 0.1778, 0.5177, 0.6996], ["O", 0.4147, 0.0069, 0.8979], ["Al", 0.5212, 0.8406, 0.6618], ["O", 0.1637, 0.8613, 0.9548], ["O", 0.2018, 0.3289, 0.9622], ["Al", 0.3682, 0.7217, 0.7663], ["O", 0.5441, 0.5396, 0.8641], ["Zr", 0.3182, 0.4604, 0.7155], ["Al", 0.5107, 0.344, 0.6653], ["Al", 0.8487, 0.9914, 0.9458], ["O", 0.7878, 0.5703, 0.8677], ["Al", 0.0804, 0.0682, 0.7208], ["Zr", 0.1051, 0.5658, 0.9256], ["O", 0.6101, 0.2835, 0.6439], ["Al", 0.9736, 0.0808, 0.7933], ["O", 0.1683, 0.0159, 0.6929], ["Al", 0.5914, 0.4155, 0.766], ["O", 0.7032, 0.8748, 0.741], ["O", 0.3488, 0.195, 0.9598], ["O", 0.3638, 0.6626, 0.803], ["O", 0.6053, 0.2953, 0.8617], ["Al", 0.4222, 0.9704, 0.8061], ["Al", 0.9839, 0.8008, 0.9424], ["Zr", 0.1642, 0.9336, 0.8372], ["Al", 0.4503, 0.2349, 0.727], ["O", 0.6743, 0.4727, 0.6853], ["O", 0.3404, 0.2079, 0.6477], ["Al", 0.1802, 0.1675, 0.9497], ["N", 0.5066, 0.5158, 0.9584], ["O", 0.8591, 0.1388, 0.9611], ["Al", 0.2973, 0.6762, 0.8352], ["Al", 0.7379, 0.2423, 0.7214], ["O", 0.1118, 0.125, 0.7604], ["Al", 0.4967, 0.9996, 0.7125], ["O", 0.8208, 0.6996, 0.647], ["O", 0.1441, 0.2339, 0.7005], ["O", 0.8079, 0.0421, 0.7884], ["O", 0.3446, 0.4118, 0.8052], ["O", 0.2729, 0.9797, 0.7945], ["Zr", 0.7488, 0.6823, 0.8352], ["Al", 0.5184, 0.3587, 0.9414], ["Zr", 0.1752, 0.6747, 0.6729], ["O", 0.3507, 0.7133, 0.6487], ["Al", 0.6192, 0.4466, 0.883], ["O", 0.623, 0.6583, 0.8043], ["N", 0.4534, 0.2997, 0.9034], ["Al", 0.1819, 0.1648, 0.6663], ["O", 0.3286, 0.8558, 0.6984], ["O", 0.599, 0.1676, 0.6941], ["N", 0.3083, 0.8488, 0.8392], ["O", 0.6361, 0.7865, 0.6486], ["O", 0.9103, 0.5226, 0.7615], ["O", 0.6343, 0.3254, 0.7388], ["Al", 0.4448, 0.1634, 0.879], ["Al", 0.3311, 0.9152, 0.9339], ["Al", 0.3538, 0.844, 0.8783], ["O", 0.6184, 0.7297, 0.9088], ["O", 0.2725, 0.6035, 0.958], ["O", 0.0373, 0.0134, 0.6472], ["O", 0.7061, 0.8362, 0.9612], ["N", 0.4506, 0.6224, 0.7523], ["O", 0.912, 0.6841, 0.8146], ["Al", 0.4573, 0.5814, 0.7912], ["O", 0.9616, 0.4968, 0.9597], ["Al", 0.1406, 0.9815, 0.7749], ["O", 0.4119, 0.3145, 0.6989], ["Al", 0.302, 0.3127, 0.8934], ["Zr", 0.9998, 0.3143, 0.6769], ["Al", 0.6636, 0.975, 0.7668], ["Al", 0.6787, 0.673, 0.9423], ["Al", 0.4773, 0.6216, 0.8861], ["O", 0.0582, 0.8248, 0.8706], ["O", 0.4853, 0.8962, 0.7791], ["O", 0.9671, 0.6496, 0.9201], ["O", 0.0938, 0.2452, 0.8048], ["Al", 0.2122, 0.9049, 0.7159], ["O", 0.1406, 0.2955, 0.6488], ["O", 0.3447, 0.4858, 0.9083], ["Al", 0.9849, 0.428, 0.8493], ["O", 0.6666, 0.4192, 0.7998], ["O", 0.567, 0.1246, 0.8151], ["O", 0.8572, 0.1777, 0.7106], ["Al", 0.6559, 0.1645, 0.6584], ["O", 0.7863, 0.7215, 0.7004], ["O", 0.0385, 0.7186, 0.7011], ["N", 0.831, 0.6728, 0.9634], ["O", 0.0922, 0.9101, 0.7412], ["Al", 0.814, 0.5159, 0.9459], ["O", 0.0374, 0.9703, 0.8059]]}, "definitions": "The barrier for holes is the channel's valence edge less the insulator's, and that for electrons is the insulator's conduction edge less the channel's. By our own rule, the glass's valence edge passes over one filled level for every 20 anions, which in oxides usually puts it 0.2 to 0.7 eV under the highest, and with nitrogen can put it further. Its conduction edge passes over up to as many empty levels that are spread over fewer than ten atoms.", "notes_on_the_results": {"known_limit": "Against 12 measured cases on GaN and SiC, ten of this method's conduction edges were within about 0.8 eV, as often high as low. MgO's was about 3 eV too low, and that of an oxide of Al and Ti 1.5 eV too high. So a change in the barrier for electrons between insulators was no better than predicting none. "}, "run_times": ["r²SCAN and HSE06 on the channel's crystal (4 atoms): 11 s on 16 vCPUs (Intel Xeon).", "melt, quench and vibrations of the glass with PET-MAD, 6 runs (116 atoms): 2,374 to 2,609 s each on 4 vCPUs (AMD EPYC).", "r²SCAN relaxation of the glass in the DFT code, 6 runs (116 atoms): 86 to 431 s each on 16 vCPUs (AMD EPYC, Intel Xeon).", "levels of the glass in the DFT code, once with HSE06 and twice with dielectric-dependent PBE0, 6 runs (116 atoms): 149 to 804 s each on 16 vCPUs (AMD EPYC, Intel Xeon).", "melt and quench of the insulator on the channel with PET-MAD, 10 runs (303 atoms): 665 to 1,702 s each on 16 vCPUs (AMD EPYC, Intel Xeon).", "r²SCAN relaxation of the stack in the DFT code, 10 runs (393 atoms): 339 to 525 s each on 16 vCPUs (AMD EPYC, Intel Xeon)."]}